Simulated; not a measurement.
{"material": "ZrN on ZnO(0001)", "family": "contacts to zinc oxide and gallium oxide", "design": {"semiconductor": "ZnO", "face": "(0001)", "contact": "ZrN"}, "name": "ZrN on ZnO(0001)", "semiconductor": "ZnO", "semiconductor_face": "(0001)", "contact": "ZrN", "contact_structure": "rock salt", "contact_space_group": "Fm-3m", "spin": "none, so any magnetic order is left out", "terminating_element": null, "segregated_element": null, "method": "Periodic cells of alternating semiconductor and contact, each with two interfaces and its own orientation of the contact, which takes the strain. The learned potential PET-MAD chose each cell's endings and arrangement. Our DFT code then relaxed all but the semiconductor's middle in r²SCAN (PAW, 480 eV). A barrier joins r²SCAN's Fermi level to the bulk's HSE06 band edges through the electrostatic potential in that middle, with spin–orbit coupling in the valence edge. It is the named face's, and the interface energy is the mean of that face's and the opposite one's. The interface energy is against the bulk semiconductor and the strained contact, whose strain energy is the learned potential's, at the chemical potentials given, which are in the middle of any range that is left free, and against the pure element for any added atoms. That with no reservoir has each cell at the potentials that favour it least, of those that the two crystals allow. A relaxation has settled once its forces are under 0.12 eV/Å and the next step promises under 0.03 eV, or once they are under 0.35 eV/Å and two steps have gained under 0.03 eV.", "check_against_measurements": {"summary": "This method failed its comparison with measurements on such contacts. Against published electron barriers of 28 contacts on ZnO and β-Ga₂O₃, it was 0.57 eV off (root mean square), and 0.28 eV too low on average. The difference between two contacts was 0.75 eV off, which is worse than the 0.25 eV of predicting none, as it makes barriers vary with the metal far more than measured ones do. Compounds and interface energies are unchecked. That comparison came before the search was made to favour stoichiometric faces, and a rerun of most of its cases was still worse than predicting none. The calculated gaps of ZnO and β-Ga₂O₃ are only 2.50 and 4.19 eV, against a measured 3.35 (as quoted in Allen's thesis, University of Canterbury, 2008) and 4.88 (as quoted by Mock et al., Physical Review B 96, 245205, 2017), so hole barriers are probably too low. So these values are this method's, and aren't known to be a real contact's.", "properties": {}}, "notes": ["on this polar face the barrier is rough, as the potential's slope in the semiconductor's middle is followed in a straight line to the face", "every interface is clean and at 0 K; the search lets the outer 3 to 4 Å of each crystal mix, which for a reactive metal can take up most or all of the contact, as that may be only 11 Å thick", "the search is short and can miss the lowest arrangement, and the barriers have no image lowering or band bending", "the k-mesh is shifted to leave out the zone's centre, so states at a band's very edge aren't sampled; a negative barrier means that the Fermi level lies in the band, and its size is rough", "VASP supplied the band edges' small steps from the k-mesh to the true extrema, and the spin–orbit shift", "in choosing the cells, any more or less O than a stoichiometric face has was priced at whichever end of the semiconductor's range of chemical potentials favours it least", "the search could add or remove outer atoms, so the element that meets the contact needn't be the one that usually ends this face"], "caution": "Some of these results are doubtful; see the notes after them.", "electron_barrier_eV": -0.29, "hole_barrier_eV": 2.79, "hse06_band_gap_eV": 2.5, "interface_energy_J_per_m2": -2.63, "interface_energy_with_no_reservoir_J_per_m2": 1.01, "values_are": "means over the cells", "cells_without_a_result": 0, "barrier_standard_error_eV": 0.27, "barrier_standard_error_is": "from the 0.27 eV by which such a contact's cells usually scatter", "chemical_potentials_against_the_elements_eV": {"Zn": -1.64, "O": -1.64, "Zr": -1.94, "N": -1.94}, "cells": [{"contact_face": "(111)", "contact_strains_percent": [-0.1, -0.1], "area_angstrom2": 27.3, "formula": "N15O28Zn24Zr18", "electron_barrier_eV": -0.29, "hole_barrier_eV": 2.79, "interface_energy_J_per_m2": -2.63, "rough_electron_barrier_at_the_opposite_face_eV": -0.35, "depth_of_the_deepest_atom_whose_bonding_differs_from_the_bulks_angstrom": 5.2, "k_mesh": [6, 6, 1], "largest_force_eV_per_angstrom": 0.083, "relaxation_settled": true, "thickest_mixed_layer_angstrom": 2.2, "contact_atoms": 33, "contact_atoms_over_3.6_angstrom_from_the_semiconductors": 21, "structure_from_the_learned_potential": {"lattice_angstrom": [[0.0, 5.61, 0.0], [-4.858, -2.805, 0.0], [1.639, -1.665, 38.673]], "species": ["Zr", "Zr", "Zr", "N", "N", "N", "Zr", "Zr", "O", "O", "O", "Zn", "Zn", "Zn", "O", "O", "O", "Zn", "Zn", "Zn", "O", "O", "O", "Zn", "Zn", "Zn", "O", "O", "O", "Zn", "Zn", "Zn", "O", "O", "O", "Zn", "Zn", "Zn", "O", "O", "O", "Zn", "Zn", "Zn", "O", "O", "O", "Zn", "Zn", "Zn", "Zn", "Zn", "Zn", "O", "O", "O", "Zr", "O", "O", "O", "O", "Zr", "Zr", "Zr", "N", "N", "N", "Zr", "Zr", "Zr", "N", "N", "N", "Zr", "Zr", "Zr", "N", "N", "N", "Zr", "Zr", "Zr", "N", "N", "N"], "cartesian_positions_angstrom": [[-4.811, 2.832, -15.196], [-1.665, 2.832, -15.195], [-3.238, -0.052, -15.193], [-0.096, 1.928, -13.887], [-3.236, 1.757, -13.886], [-1.518, 4.731, -13.886], [-1.614, 0.934, -12.573], [0.004, 3.74, -12.571], [-0.647, 5.234, -11.226], [-0.969, 2.43, -11.225], [-3.234, 0.75, -11.225], [-3.232, 2.326, -10.071], [-4.46, -1.161, -10.073], [-2.015, 4.452, -10.071], [-3.238, 1.854, -8.169], [-0.011, 1.876, -8.172], [-1.606, 4.682, -8.171], [-1.613, 2.801, -7.501], [-0.004, 5.605, -7.501], [-3.238, 0.004, -7.5], [-3.239, 0.0, -5.545], [0.0, 0.001, -5.546], [-1.619, 2.806, -5.546], [-0.0, 1.869, -4.896], [-1.62, 4.674, -4.896], [-3.239, 1.87, -4.896], [0.0, 1.87, -2.929], [-1.619, 4.675, -2.929], [-3.239, 1.87, -2.929], [-3.239, 0.0, -2.296], [0.0, 0.0, -2.296], [-1.619, 2.805, -2.296], [-3.239, 0.0, -0.316], [0.0, 0.0, -0.316], [-1.619, 2.805, -0.316], [0.0, 1.87, 0.316], [-1.619, 4.675, 0.316], [-3.239, 1.87, 0.316], [0.0, 1.87, 2.296], [-1.619, 4.675, 2.296], [-3.239, 1.87, 2.296], [-3.239, 0.0, 2.929], [0.0, 0.0, 2.929], [-1.619, 2.805, 2.929], [-3.244, 0.023, 4.932], [0.01, -0.007, 4.928], [-1.63, 2.789, 4.906], [-0.023, 1.866, 5.594], [-1.627, 4.666, 5.552], [-3.237, 1.907, 5.602], [-3.454, -0.334, 7.572], [-0.909, 1.33, 7.871], [-1.139, 4.189, 7.86], [-2.969, 1.609, 7.739], [-3.456, 4.814, 9.62], [-5.197, 2.548, 9.178], [-3.309, 2.817, 9.559], [-1.212, 2.721, 9.35], [-1.611, 3.939, 11.788], [-3.302, 1.533, 11.322], [0.033, 1.142, 11.801], [0.024, 2.93, 10.909], [-1.507, 0.157, 12.952], [-3.176, 3.051, 12.99], [0.02, 4.953, 14.156], [-3.143, -0.738, 14.141], [-1.655, 2.019, 14.167], [-1.553, 3.92, 15.502], [-3.264, 1.11, 15.468], [0.017, 1.207, 15.492], [0.028, 3.016, 16.865], [-1.6, 0.212, 16.812], [-3.218, 3.007, 16.815], [-3.22, -0.725, 18.142], [0.021, 4.881, 18.14], [-1.596, 2.079, 18.136], [-1.597, 3.948, 19.483], [-3.217, 1.143, 19.484], [0.024, 1.141, 19.483], [0.018, 3.01, 20.835], [-1.599, 0.211, 20.833], [-3.215, 3.01, 20.833], [-3.215, -0.729, 22.168], [0.023, 4.882, 22.168], [-1.597, 2.076, 22.123]]}, "structure_relaxed_in_r2scan": {"lattice_angstrom": [[0.0, 5.61, 0.0], [-4.858, -2.805, 0.0], [1.638, -1.669, 38.596]], "species": ["Zr", "Zr", "Zr", "N", "N", "N", "Zr", "Zr", "O", "O", "O", "Zn", "Zn", "Zn", "O", "O", "O", "Zn", "Zn", "Zn", "O", "O", "O", "Zn", "Zn", "Zn", "O", "O", "O", "Zn", "Zn", "Zn", "O", "O", "O", "Zn", "Zn", "Zn", "O", "O", "O", "Zn", "Zn", "Zn", "O", "O", "O", "Zn", "Zn", "Zn", "Zn", "Zn", "Zn", "O", "O", "O", "Zr", "O", "O", "O", "O", "Zr", "Zr", "Zr", "N", "N", "N", "Zr", "Zr", "Zr", "N", "N", "N", "Zr", "Zr", "Zr", "N", "N", "N", "Zr", "Zr", "Zr", "N", "N", "N"], "cartesian_positions_angstrom": [[-4.795, 2.837, -15.145], [-1.679, 2.835, -15.144], [-3.246, -0.074, -15.144], [-0.087, 1.919, -13.833], [-3.239, 1.771, -13.831], [-1.532, 4.716, -13.842], [-1.618, 0.934, -12.552], [0.003, 3.733, -12.542], [-0.607, 5.258, -11.186], [-1.019, 2.451, -11.175], [-3.238, 0.692, -11.179], [-3.226, 2.318, -10.091], [-4.472, -1.173, -10.089], [-2.015, 4.455, -10.092], [-3.236, 1.849, -8.171], [-0.015, 1.876, -8.169], [-1.603, 4.682, -8.172], [-1.619, 2.804, -7.512], [0.003, 5.607, -7.513], [-3.238, -0.004, -7.513], [-3.239, -0.002, -5.55], [0.001, -0.001, -5.55], [-1.62, 2.805, -5.55], [-0.0, 1.869, -4.9], [-1.619, 4.674, -4.9], [-3.239, 1.869, -4.9], [0.0, 1.87, -2.929], [-1.619, 4.675, -2.929], [-3.239, 1.87, -2.929], [-3.239, 0.0, -2.296], [0.0, 0.0, -2.296], [-1.619, 2.805, -2.296], [-3.239, 0.0, -0.316], [0.0, 0.0, -0.316], [-1.619, 2.805, -0.316], [0.0, 1.87, 0.316], [-1.619, 4.675, 0.316], [-3.239, 1.87, 0.316], [0.0, 1.87, 2.296], [-1.619, 4.675, 2.296], [-3.239, 1.87, 2.296], [-3.239, 0.0, 2.929], [0.0, 0.0, 2.929], [-1.619, 2.805, 2.929], [-3.254, 0.074, 4.905], [-0.001, 0.027, 4.931], [-1.638, 2.824, 4.892], [-0.016, 1.918, 5.601], [-1.657, 4.702, 5.571], [-3.239, 1.947, 5.63], [-3.406, -0.309, 7.599], [-0.897, 1.374, 7.869], [-1.085, 4.18, 7.856], [-2.95, 1.633, 7.732], [-3.442, 4.821, 9.58], [-5.163, 2.635, 9.081], [-3.296, 2.822, 9.607], [-1.199, 2.767, 9.339], [-1.609, 3.881, 11.772], [-3.324, 1.497, 11.305], [0.066, 1.086, 11.772], [0.029, 2.886, 10.936], [-1.505, 0.112, 12.969], [-3.165, 3.007, 13.007], [0.033, 4.91, 14.176], [-3.133, -0.778, 14.168], [-1.644, 1.979, 14.197], [-1.514, 3.868, 15.488], [-3.282, 1.052, 15.461], [0.035, 1.197, 15.478], [0.046, 2.99, 16.882], [-1.596, 0.173, 16.831], [-3.211, 2.976, 16.836], [-3.227, -0.745, 18.147], [0.03, 4.832, 18.148], [-1.564, 2.061, 18.11], [-1.598, 3.931, 19.47], [-3.21, 1.124, 19.47], [0.026, 1.112, 19.467], [-0.004, 2.976, 20.845], [-1.596, 0.223, 20.815], [-3.192, 2.986, 20.816], [-3.207, -0.746, 22.134], [0.025, 4.88, 22.131], [-1.604, 2.055, 22.109]]}}], "notes_on_the_results": {"notes": ["in cell 1 one or more of the contact's atoms have at least four O neighbours, as in their oxide, which the mixed layer's thickness can miss; the barrier is that of this reacted interface", "in cell 1 the two interfaces together hold much more O than the semiconductor's formula gives, as the search could add and remove atoms; a real contact with less O to draw on could have another barrier", "at electron barriers under 0.37 eV the Fermi level is inside r²SCAN's own conduction band, whose electrons may hold the barrier up", "in its cell the two crystals have mixed, so the interface isn't abrupt: the barrier there is that of the mixed layer found, and not of the contact's own crystal and face, and the interface energy includes the heat of that reaction, as far as this thin cell and short search let it go", "the search could add or remove atoms at the chemical potentials given, as if from a reservoir, and the interface energy includes what that gained; had the two crystals been their only source, with pure elements left over, the same cells would give 1.01 J/m², or less if those elements reacted in turn"]}, "run_times": ["structure search with the learned potential PET-MAD, 2 runs (85 to 194 atoms): 523 to 901 s each on 16 vCPUs (AMD EPYC).", "r²SCAN relaxation in our DFT code (85 atoms): 243 s on 16 vCPUs (Intel Xeon).", "r²SCAN single point in our DFT code (85 atoms): 161 s on 16 vCPUs (AMD EPYC)."]}